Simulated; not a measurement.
{"formula": "Ti2RuPt", "space_group": "P4/mmm", "property": "optical response and colour of a metal", "method": {"name": "r²SCAN", "program": "dft", "known_error": "In our tests on 21 metals, its reflectance near 633 nm missed the measured one by 4 percentage points in the median, but by 19 to 28 in copper, TiN and AuAl₂, and in an earlier test by 38 in VN."}, "notes": ["The spectrum is that of independent particles, without local fields or spin–orbit coupling. The free electrons' damping isn't calculated, but taken as 0.1 eV. The transitions between bands are smeared by 0.1 eV, and their lifetimes, which would smooth peaks and dips, are left out.", "A reflectance is a flat surface's at normal incidence, and the colour is that of its mirror reflection in daylight. They and ε are means over polarisations. The film is free-standing and has that mean ε, and the sunlight is AM1.5G. The sphere is far smaller than the wavelength, and a value for a range is a mean over photon energy. The dip is the lowest clear local minimum from 390 to 750 nm, and its place is only rough.", "The lowest plasmon is taken as the first energy at which ε₁ rises through zero with an ε₂ under 2, or under 5 if that zero is sharp. The strongest peak of energy loss can lie far higher. Over 8 eV ε₁ often grazes zero, so the plasmon can be many eV wide, and another zero could have counted. Its energy hasn't been tested against measurement."], "structure": {"cell": {"a": 3.178, "c": 5.953}, "sites": [["Ti", "2g", 0, 0, 0.2443], ["Ru", "1c", 0.5, 0.5, 0], ["Pt", "1d", 0.5, 0.5, 0.5]], "relaxed_in": "r²SCAN", "starting_structure": "a calculated one from the Alexandria database"}, "values": {"unscreened_plasma_energy_of_free_electrons_eV": 4.9, "least_unscreened_plasma_energy_over_polarisations_eV": 4.74, "polarisation_of_plasmon_and_onset": "none, as they are those of the mean ε", "lowest_plasmon_eV": 12.01, "interband_onset_eV": null, "reflectance_percent": {"450 nm": 50, "550 nm": 48, "633 nm": 52, "650 nm": 53}, "permittivity_at_633_nm": {"ε1": 5.0, "ε2": 22}, "dip_in_reflectance": {"wavelength_nm": 510, "reflectance_percent": 48}, "interband_ε2": {"0.5 eV": 54, "0.75 eV": 34, "1 eV": 27, "1.25 eV": 21, "1.5 eV": 20, "2 eV": 21, "3 eV": 24, "5 eV": 14}, "colour_CIELAB": {"L*": 75, "a*": 4, "b*": -1, "C*": 4}, "sunlight_absorbed_by_an_opaque_piece_percent": 44, "daylight_through_a_10_nm_film_percent": 22, "width_of_hyperbolic_range_eV": 0.0, "absorption_of_a_small_sphere_in_water_um2_per_um3": {"400 to 700 nm": 9.7, "700 to 1350 nm": 5.6}, "mean_interband_ε2_from_800_to_2500_nm": 29}, "ground_state": {"method": "r²SCAN", "program": "dft", "energy_above_hull_meV_per_atom": 103, "magnetic_order": "none"}, "notes_on_the_results": {"notes": ["The free electrons' plasma energy is 4.90 eV (5.0 across c and 4.7 along c). The mean ε₁ first rises through zero at 1.31 eV, but with an ε₂ of 22 that is too damped to count as a plasmon. The lowest zero that is sharp, or has little loss, is the plasmon at 12.01 eV.", "Up to 8 eV, the mean ε₂ of the transitions between bands has a local peak of 26 at 3.1 eV. It is already over 1 at 0.3 eV, the lowest energy that is looked at, so no onset is given. A clear window, in which it stays under 1 just above the plasmon, is looked for only where the plasmon lies under 5 eV.", "At 633 nm, depending on the polarisation, it reflects 52% across c and 54% along c, a contrast of 3 points by the unrounded values.", "The absorption of a small sphere of it in water has no strong, clear peak between 0.5 and 5 eV, but rises to 37 μm² per μm³ by 5 eV. The sphere's plasmon needs ε₁ near −3.5 and a small ε₂.", "From 3.44 eV to 3.74 eV, ε₁ is negative for one polarisation and positive for another, and that is the widest of several such stretches. But to count as hyperbolic it has to be larger in size than ε₂ in both, and no such range is 0.05 eV wide. Within that stretch it comes nearest at 3.60 eV, where ε is 2.3 + 23i across c and −2.0 + 20i along c."]}, "run_times": {"this_property": ["r²SCAN single point with independent-particle optics (4 atoms, 968 k-points, 484-point k-mesh for the optics, 71 bands, k·p interpolation between the k-points): 72 s on 4 vCPUs (Intel Xeon)."]}}